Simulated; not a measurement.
{"formula": "WTeSe", "space_group": "C2/m", "property": "phonon spectrum", "method": {"name": "harmonic phonons by finite displacements in r²SCAN+rVV10", "program": "The DFT code for the forces and phonopy 4.13 for the interpolation, with our own scripts for the force constants and sums", "known_error": "In our tests on crystals that r²SCAN makes metals without moments, the entropy at 298 K was typically 2% from the measured one and at worst 13% too low (13 crystals), the highest optical frequency at Γ, without any longitudinal shift, typically 4% and at worst 14% (14), and the zone's boundary wasn't tested."}, "notes": ["The force constants are from frozen waves at 6 distinct wavevectors, on a superlattice that is at least 6 Å across. The softest waves were calculated again with more k-points.", "The electrons are smeared by 0.15 eV, which weakens any anomaly that comes from the Fermi surface.", "The sums over the modes are given whether or not the crystal survives to each temperature, and leave out anharmonicity, thermal expansion and the electrons' part.", "The k-points can move a metal's low modes far: in our tests a denser mesh raised one by half in one metal, and made a large imaginary one real in another.", "An instability that the Fermi surface causes between the calculated wavevectors could be missed, as could a weak one to a uniform strain.", "The Debye temperature is that of a Debye spectrum with the same mean frequency, and can lie far from the usual one, which rests on the sound waves.", "The dispersion's lines are in the reciprocal axes of the conventional cell, and run from Γ up to the wave that doubles the primitive cell. A point with * is interpolated, which is least sure for the lowest branches, and can make a real mode imaginary. On a superlattice under 10 Å across, a low mode with * can be off by half or more, as one was in our test of HfVGe.", "Wavevectors q are in the reciprocal axes of the conventional cell.", "The values leave out spin–orbit coupling."], "caution": "Some of these results are doubtful; see the notes after them.", "structure": {"cell": {"a": 15.1, "b": 3.351, "c": 6.243, "beta": 114.61}, "sites": [["W", "4i", 0.2428, 0, 0.316], ["Te", "4i", 0.1385, 0, 0.8187], ["Se", "4i", 0.386, 0, 0.7168]], "relaxed_in": "r²SCAN+rVV10", "starting_structure": "a calculated one from the Alexandria database"}, "values": {"has_imaginary_modes": false, "highest_frequency_cm-1": 298, "optical_frequencies_at_gamma_cm-1": [103, 104, 111, 116, 134, 136, 140, 173, 181, 190, 206, 208, 239, 266, 296], "frequencies_at_zone_boundary_cm-1": {"q = (1, 0, 0)": [16, 16, 30, 103, 107, 110, 116, 132, 136, 136, 172, 183, 186, 206, 206, 236, 265, 298], "q = (0, 0, 1/2)": [46, 52, 65, 71, 99, 106, 121, 124, 140, 144, 157, 184, 186, 204, 209, 236, 261, 296], "q = (1, 0, 1/2)": [50, 59, 68, 73, 100, 105, 121, 122, 141, 143, 155, 185, 186, 204, 208, 235, 264, 296], "q = (1/2, 1/2, 1/2)": [78, 85, 104, 107, 130, 131, 136, 138, 151, 152, 176, 176, 188, 189, 238, 238, 268, 270], "q = (1/2, 1/2, 0)": [84, 85, 97, 100, 121, 121, 140, 140, 153, 155, 174, 175, 195, 196, 237, 237, 265, 267]}, "dispersion_cm-1": {"(ζ, 0, 0)": {"ζ = 0": [0, 0, 0, 103, 104, 111, 116, 134, 136, 140, 173, 181, 190, 207, 208, 239, 266, 296], "ζ = 1/4*": [6, 6, 11, 103, 105, 111, 116, 134, 136, 140, 173, 181, 189, 206, 208, 239, 266, 297], "ζ = 1/2*": [11, 11, 21, 103, 106, 110, 116, 133, 136, 138, 172, 182, 188, 206, 207, 238, 265, 297], "ζ = 3/4*": [15, 15, 27, 103, 107, 110, 116, 133, 136, 137, 172, 182, 187, 206, 207, 237, 265, 298], "ζ = 1": [16, 16, 30, 103, 107, 110, 116, 132, 136, 136, 172, 183, 186, 206, 206, 236, 265, 298]}, "(0, ζ, 0)": {"ζ = 0": [0, 0, 0, 103, 104, 111, 116, 134, 136, 140, 173, 181, 190, 207, 208, 239, 266, 296], "ζ = 1/4*": [45, 68, 76, 105, 115, 126, 131, 134, 142, 144, 169, 179, 183, 210, 222, 241, 259, 285], "ζ = 1/2*": [84, 86, 97, 100, 120, 121, 139, 141, 153, 154, 173, 175, 195, 195, 237, 237, 265, 267], "ζ = 3/4*": [48, 67, 73, 101, 113, 125, 133, 133, 145, 147, 170, 177, 183, 209, 221, 241, 257, 286], "ζ = 1": [16, 16, 30, 103, 107, 110, 116, 132, 136, 136, 172, 183, 186, 206, 206, 236, 265, 298]}, "(0, 0, ζ)": {"ζ = 0": [0, 0, 0, 103, 104, 111, 116, 134, 136, 140, 173, 181, 190, 207, 208, 239, 266, 296], "ζ = 1/8*": [8, 17, 31, 98, 103, 106, 119, 130, 138, 144, 170, 181, 190, 206, 208, 239, 265, 296], "ζ = 1/4*": [19, 35, 60, 84, 95, 105, 122, 128, 140, 149, 164, 182, 189, 205, 208, 237, 264, 296], "ζ = 3/8*": [33, 51, 67, 83, 85, 106, 123, 125, 143, 145, 158, 183, 188, 205, 209, 236, 262, 296], "ζ = 1/2": [46, 52, 65, 71, 99, 106, 121, 124, 140, 144, 157, 184, 186, 204, 209, 236, 261, 296]}}, "density_of_states": {"bin_width_cm-1": 20, "percent_of_modes": [0, 2, 3, 6, 8, 10, 15, 13, 7, 9, 7, 7, 3, 6, 4]}, "mean_frequency_cm-1": 157, "mean_frequency_by_element_cm-1": {"W": 155, "Te": 128, "Se": 189}, "debye_temperature_of_the_mean_frequency_K": 301, "widest_gap_cm-1": 15, "branch_groups": [{"branches": 16, "range_cm-1": [0, 241], "kinetic_energy_percent": {"Te": 37, "W": 34, "Se": 29}}, {"branches": 2, "range_cm-1": [256, 298], "kinetic_energy_percent": {"Se": 68, "W": 31}}], "zero_point_energy_meV_per_atom": 29.2, "vibrational_free_energy_meV_per_atom": {"50 K": 29, "100 K": 24, "200 K": 4, "298 K": -27, "600 K": -167, "1000 K": -411}, "vibrational_entropy_J_per_K_mol_atoms": {"50 K": 3.9, "100 K": 12.3, "200 K": 26.0, "298 K": 35.2, "600 K": 52.1, "1000 K": 64.7}, "isochoric_heat_capacity_J_per_K_mol_atoms": {"50 K": 7.7, "100 K": 16.5, "200 K": 22.2, "298 K": 23.6, "600 K": 24.6, "1000 K": 24.8}, "isochoric_specific_heat_at_298_K_J_per_g_K": 0.181, "mean_on_site_force_constant_N_per_m": {"W": 315, "Te": 132, "Se": 187}, "rms_displacement_along_one_axis_at_298_K_Å": {"W": 0.075, "Te": 0.084, "Se": 0.085}, "rms_displacement_along_one_axis_at_0_K_Å": {"W": 0.029, "Te": 0.035, "Se": 0.038}, "rms_displacement_by_axis_at_298_K_Å": {"W": {"a": 0.085, "b": 0.074, "c": 0.06}, "Te": {"a": 0.089, "b": 0.081, "c": 0.073}, "Se": {"a": 0.09, "b": 0.078, "c": 0.085}}}, "ground_state": {"method": "r²SCAN+rVV10", "program": "dft", "energy_above_hull_meV_per_atom": 16, "magnetic_order": "none"}, "notes_on_the_results": {"notes": ["The zone's boundary is listed only where a wave doubles the cell. The softest mode there has 48% of its kinetic energy on W, 33% on Te and 20% on Se, and moves the atoms mostly along c.", "The displacements are rough, since they rest on long waves that slide layers, chains or molecules past one another.", "The remaining notes are on the crystal's structure and ground state.", "Learned potentials relaxed some other structures of this formula and put them higher, and DFT didn't calculate them, so one may still be lower."]}, "run_times": {"this_property": ["r²SCAN+rVV10 single point, 56 runs: from 12 s (6 atoms, 640 k-points) to 95 s (12 atoms, 768 k-points) on 16 vCPUs, summing to 37 min.", "phonopy, phonon spectrum and thermal properties from given force constants (6 atoms): 2 s on 4 vCPUs (AMD EPYC).", "phonopy, phonon density of states from given force constants (6 atoms): 2 s on 4 vCPUs (AMD EPYC).", "phonopy, phonon dispersion from given force constants (6 atoms): 2 s on 4 vCPUs (AMD EPYC).", "Together these used 9.8 vCPU-hours."]}}